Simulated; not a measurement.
{"formula": "Pb2SnO4", "space_group": "P4_2/mbc", "property": "orbital make-up of the electronic states", "method": {"name": "r²SCAN, with Löwdin's projections of the states", "program": "our DFT code", "known_error": "In our tests on 61 crystals, our DFT code and VASP agreed within 0.05 eV on a centre and 1 point on a share nine times in ten, but another choice of orbitals often changes a share by 10 to 60% of itself, and typically moves a centre by 0.1 eV, or by 0.3 for an early metal's d and 0.7 for a metal's p."}, "notes": ["Our DFT code projects the states on free atoms' orbitals, made orthogonal by Löwdin's method, and our own script averages over energy, so counts and shares are approximate.", "A shell's centre is the mean energy of the middle 80% of its filled states, over all its element's atoms, and its marks are the means around their 10% and 90% points. Its count includes its share of the bonds, so a formally empty shell has one too.", "What a shell has below the lowest energy that is counted, as in the 2s bands of N, O and F, is left out, so its count can be short.", "Energies are from the valence-band top, and states are counted down to −12 eV, or −17 for Pb 6s and Sn 5s. A shell may have gaps between its marks, so its centre is a mean and needn't be a level. Weight in a distant band can pull a mark far out, and the centre too.", "The shares of the highest filled and the lowest empty state are means over any states that are degenerate with them. Those within 0.3 eV can differ, since a flatter band nearby can outweigh that state.", "The rest of the states lies in shells that aren't named, such as most elements' outer s, or in no orbital, as between the atoms.", "These states are calculated without spin–orbit coupling, which would split Pb 6p and Sn 5p.", "The remaining notes are on the crystal's structure and ground state.", "The gap in r²SCAN is typically 20 to 30% too narrow, by our tests.", "With spin–orbit coupling a gap in r²SCAN is usually too narrow, so it needn't be nearer the real one than the gap without."], "caution": "The crystal's structure or ground state is in some doubt; see the notes after the results.", "structure": {"cell": {"a": 8.807, "c": 6.347}, "sites": [["Pb", "8h", 0.1431, 0.1617, 0], ["Sn", "4d", 0, 0.5, 0.25], ["O", "8g", 0.335, 0.835, 0.25], ["O", "8h", 0.0962, 0.6231, 0]], "relaxed_in": "r²SCAN", "starting_structure": "a calculated one from the Materials Project"}, "values": {"filled_shells": {"Pb 6s": {"electrons_per_atom": 1.7, "centre_eV": -5.66, "lower_mark_eV": -7.7, "upper_mark_eV": -0.6}, "Pb 6p": {"electrons_per_atom": 1.1, "centre_eV": -2.54, "lower_mark_eV": -4.9, "upper_mark_eV": -0.7}, "Sn 5s": {"electrons_per_atom": 0.7, "centre_eV": -6.54, "lower_mark_eV": -7.6, "upper_mark_eV": -5.0}, "Sn 5p": {"electrons_per_atom": 0.9, "centre_eV": -3.97, "lower_mark_eV": -5.0, "upper_mark_eV": -2.6}, "O 2p": {"electrons_per_atom": 5.0, "centre_eV": -2.54, "lower_mark_eV": -5.8, "upper_mark_eV": -1.0}}, "shares_within_0.3_eV_of_the_valence_band_top_percent": {"O 2p": 60, "Pb 6s": 26, "Pb 6p": 12, "the rest": 2}, "shares_within_0.3_eV_of_the_conduction_band_bottom_percent": {"Pb 6p": 64, "O 2p": 14, "Sn 5s": 6, "Pb 6s": 1, "Sn 5p": 1, "the rest": 14}, "shares_of_the_highest_filled_state_percent": {"O 2p": 60, "Pb 6s": 27, "Pb 6p": 11, "the rest": 2}, "shares_of_the_lowest_empty_state_percent": {"Pb 6p": 51, "Sn 5s": 21, "O 2p": 8, "Pb 6s": 2, "the rest": 18}}, "ground_state": {"method": "r²SCAN", "program": "our DFT code", "energy_above_hull_meV_per_atom": 0, "magnetic_order": "none"}, "notes_on_the_results": {"notes": ["The remaining notes are on the crystal's structure and ground state.", "The ground state's band edges weren't searched for again with spin–orbit coupling, so its gap with that may be too wide."]}, "run_times": {"this_property": ["Our DFT code, r²SCAN single point with density of states (28 atoms, 36 k-points, 441-point k-mesh for the density of states): 38 s on 16 vCPUs (AMD EPYC)."]}}